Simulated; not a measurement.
{"material": "TiCr₂ on ZnO(0001)", "family": "contacts to zinc oxide and gallium oxide", "design": {"semiconductor": "ZnO", "face": "(0001)", "contact": "TiCr2"}, "name": "TiCr₂ on ZnO(0001)", "semiconductor": "ZnO", "semiconductor_face": "(0001)", "contact": "TiCr2", "contact_structure": "relaxed from COD 1525361", "contact_space_group": "P6_3/mmc", "spin": "none, so any magnetic order is left out", "terminating_element": null, "segregated_element": null, "method": "Periodic cells of alternating semiconductor and contact, each with two interfaces and its own orientation of the contact, which takes the strain. The learned potential PET-MAD chose each cell's endings and arrangement. Our DFT code then relaxed all but the semiconductor's middle in r²SCAN (PAW, 480 eV). A barrier joins r²SCAN's Fermi level to the bulk's HSE06 band edges through the electrostatic potential in that middle, with spin–orbit coupling in the valence edge. It is the named face's, and the interface energy is the mean of that face's and the opposite one's. The interface energy is against the bulk semiconductor and the strained contact, whose strain energy is the learned potential's, at the chemical potentials given, which are in the middle of any range that is left free, and against the pure element for any added atoms. That with no reservoir has each cell at the potentials that favour it least, of those that the two crystals allow. A relaxation has settled once its forces are under 0.12 eV/Å and the next step promises under 0.03 eV, or once they are under 0.35 eV/Å and two steps have gained under 0.03 eV.", "check_against_measurements": {"summary": "This method failed its comparison with measurements on such contacts. Against published electron barriers of 28 contacts on ZnO and β-Ga₂O₃, it was 0.57 eV off (root mean square), and 0.28 eV too low on average. The difference between two contacts was 0.75 eV off, which is worse than the 0.25 eV of predicting none, as it makes barriers vary with the metal far more than measured ones do. Compounds and interface energies are unchecked. That comparison came before the search was made to favour stoichiometric faces, and a rerun of most of its cases was still worse than predicting none. The calculated gaps of ZnO and β-Ga₂O₃ are only 2.50 and 4.19 eV, against a measured 3.35 (as quoted in Allen's thesis, University of Canterbury, 2008) and 4.88 (as quoted by Mock et al., Physical Review B 96, 245205, 2017), so hole barriers are probably too low. So these values are this method's, and aren't known to be a real contact's.", "properties": {}}, "notes": ["on this polar face the barrier is rough, as the potential's slope in the semiconductor's middle is followed in a straight line to the face", "every interface is clean and at 0 K; the search lets the outer 3 to 4 Å of each crystal mix, which for a reactive metal can take up most or all of the contact, as that may be only 11 Å thick", "the search is short and can miss the lowest arrangement, and the barriers have no image lowering or band bending", "the k-mesh is shifted to leave out the zone's centre, so states at a band's very edge aren't sampled; a negative barrier means that the Fermi level lies in the band, and its size is rough", "VASP supplied the band edges' small steps from the k-mesh to the true extrema, and the spin–orbit shift", "in choosing the cells, any more or less O than a stoichiometric face has was priced at whichever end of the semiconductor's range of chemical potentials favours it least", "the search could add or remove outer atoms, so the element that meets the contact needn't be the one that usually ends this face"], "caution": "Some of these results are doubtful; see the notes after them.", "electron_barrier_eV": -1.07, "hole_barrier_eV": 3.57, "hse06_band_gap_eV": 2.5, "interface_energy_J_per_m2": -2.36, "interface_energy_with_no_reservoir_J_per_m2": -0.81, "values_are": "means over the cells", "cells_without_a_result": 0, "barrier_standard_error_eV": 0.27, "barrier_standard_error_is": "from the 0.27 eV by which such a contact's cells usually scatter", "chemical_potentials_against_the_elements_eV": {"Zn": -1.64, "O": -1.64, "Ti": -0.12, "Cr": -0.06}, "cells": [{"contact_face": "(0001)", "contact_strains_percent": [1.9, 1.9], "area_angstrom2": 63.6, "formula": "Cr51O70Ti33Zn63", "electron_barrier_eV": -1.07, "hole_barrier_eV": 3.57, "interface_energy_J_per_m2": -2.36, "rough_electron_barrier_at_the_opposite_face_eV": 0.13, "depth_of_the_deepest_atom_whose_bonding_differs_from_the_bulks_angstrom": 5.4, "k_mesh": [4, 4, 1], "largest_force_eV_per_angstrom": 0.032, "relaxation_settled": true, "thickest_mixed_layer_angstrom": 2.7, "contact_atoms": 84, "contact_atoms_over_3.6_angstrom_from_the_semiconductors": 47, "structure_from_the_learned_potential": {"lattice_angstrom": [[-1.619, 8.415, 0.0], [-6.478, -5.61, 0.0], [-1.065, 0.25, 42.604]], "species": ["Cr", "Cr", "Cr", "Cr", "Cr", "Cr", "Cr", "Cr", "Cr", "Ti", "Ti", "Ti", "Cr", "Cr", "Cr", "Zn", "Ti", "Ti", "O", "O", "O", "O", "O", "Zn", "O", "O", "Ti", "Zn", "Ti", "Zn", "Zn", "Zn", "Zn", "O", "O", "O", "O", "O", "O", "O", "Zn", "Zn", "Zn", "Zn", "Zn", "Zn", "Zn", "O", "O", "O", "O", "O", "O", "O", "Zn", "Zn", "Zn", "Zn", "Zn", "Zn", "Zn", "O", "O", "O", "O", "O", "O", "O", "Zn", "Zn", "Zn", "Zn", "Zn", "Zn", "Zn", "O", "O", "O", "O", "O", "O", "O", "Zn", "Zn", "Zn", "Zn", "Zn", "Zn", "Zn", "O", "O", "O", "O", "O", "O", "O", "Zn", "Zn", "Zn", "Zn", "Zn", "Zn", "Zn", "O", "O", "O", "O", "O", "O", "O", "Zn", "Zn", "Zn", "Zn", "Zn", "Zn", "Zn", "Zn", "Zn", "Zn", "Zn", "O", "O", "O", "O", "O", "O", "O", "Zn", "Zn", "Zn", "Zn", "Zn", "Zn", "Zn", "O", "O", "O", "O", "O", "O", "Zn", "Ti", "Zn", "Ti", "Zn", "O", "O", "O", "O", "O", "O", "O", "O", "Ti", "Ti", "Ti", "Cr", "Cr", "Cr", "Ti", "Ti", "Ti", "Cr", "Cr", "Cr", "Cr", "Cr", "Cr", "Cr", "Cr", "Cr", "Ti", "Ti", "Ti", "Cr", "Cr", "Cr", "Ti", "Ti", "Ti", "Cr", "Cr", "Cr", "Cr", "Cr", "Cr", "Cr", "Cr", "Cr", "Ti", "Ti", "Ti", "Cr", "Cr", "Cr", "Ti", "Ti", "Ti", "Cr", "Cr", "Cr", "Cr", "Cr", "Cr", "Cr", "Cr", "Cr", "Ti", "Ti", "Ti", "Cr", "Cr", "Cr", "Ti", "Ti", "Ti"], "cartesian_positions_angstrom": [[-4.167, 3.288, -15.147], [-6.591, 2.896, -15.101], [-5.023, 1.021, -15.064], [-6.638, -3.644, -15.063], [-1.713, 3.766, -15.063], [-0.96, -0.429, -15.048], [-3.382, -0.869, -15.02], [-3.359, 5.659, -15.012], [-5.841, -1.333, -14.98], [-2.554, 1.465, -13.599], [-4.255, -3.215, -13.594], [-7.41, 0.58, -13.552], [-6.4, -5.11, -13.068], [-4.536, -0.366, -13.037], [-3.094, 4.428, -13.041], [-2.018, -1.232, -12.914], [-5.196, 2.368, -12.8], [-6.884, -2.229, -12.638], [-4.773, 4.184, -12.326], [-6.886, 1.905, -12.148], [-1.537, 4.941, -12.09], [-5.605, -3.63, -12.056], [-3.797, 1.256, -12.031], [-3.741, -1.954, -11.163], [-1.267, 2.775, -10.693], [-0.296, 0.119, -10.374], [-6.25, -3.827, -10.188], [-3.469, 2.31, -10.201], [-1.688, 4.547, -10.104], [-6.944, 1.385, -10.106], [-5.41, -0.624, -10.094], [-3.165, 6.98, -10.066], [-4.431, 4.562, -9.942], [-6.397, -3.674, -8.267], [-3.222, 1.814, -8.268], [-1.626, 4.622, -8.214], [-4.908, -0.872, -8.157], [-6.505, 1.919, -8.168], [-1.622, -0.95, -8.108], [-4.834, 4.65, -7.962], [-3.248, -0.014, -7.55], [-4.852, 2.745, -7.515], [-0.014, 0.022, -7.518], [-4.79, -2.723, -7.502], [-1.64, 2.708, -7.526], [-6.485, 0.071, -7.474], [-3.245, 5.631, -7.417], [-4.862, -2.788, -5.544], [-6.497, 0.004, -5.538], [-3.24, 0.0, -5.571], [-4.853, 2.779, -5.542], [-0.005, 0.025, -5.561], [-1.615, 2.791, -5.593], [-3.22, 5.606, -5.486], [-6.467, -3.729, -4.891], [-1.612, 4.647, -4.884], [-4.855, -0.92, -4.896], [-6.49, 1.883, -4.894], [-1.622, -0.918, -4.895], [-3.239, 1.856, -4.894], [-4.868, 4.656, -4.906], [-6.478, -3.74, -2.929], [-1.619, 4.675, -2.929], [-4.858, -0.935, -2.929], [-6.478, 1.87, -2.929], [-1.619, -0.935, -2.929], [-3.239, 1.87, -2.929], [-4.858, 4.675, -2.929], [-4.858, -2.805, -2.296], [-6.478, 0.0, -2.296], [-3.239, 0.0, -2.296], [-4.858, 2.805, -2.296], [0.0, 0.0, -2.296], [-1.619, 2.805, -2.296], [-3.239, 5.61, -2.296], [-4.858, -2.805, -0.316], [-6.478, 0.0, -0.316], [-3.239, 0.0, -0.316], [-4.858, 2.805, -0.316], [0.0, 0.0, -0.316], [-1.619, 2.805, -0.316], [-3.239, 5.61, -0.316], [-6.478, -3.74, 0.316], [-1.619, 4.675, 0.316], [-4.858, -0.935, 0.316], [-6.478, 1.87, 0.316], [-1.619, -0.935, 0.316], [-3.239, 1.87, 0.316], [-4.858, 4.675, 0.316], [-6.478, -3.74, 2.296], [-1.619, 4.675, 2.296], [-4.858, -0.935, 2.296], [-6.478, 1.87, 2.296], [-1.619, -0.935, 2.296], [-3.239, 1.87, 2.296], [-4.858, 4.675, 2.296], [-4.858, -2.805, 2.929], [-6.478, 0.0, 2.929], [-3.239, 0.0, 2.929], [-4.858, 2.805, 2.929], [0.0, 0.0, 2.929], [-1.619, 2.805, 2.929], [-3.239, 5.61, 2.929], [-4.844, -2.835, 4.913], [-6.462, -0.005, 4.927], [-3.206, 0.042, 4.895], [-4.877, 2.787, 4.934], [-0.018, -0.007, 4.963], [-1.62, 2.857, 4.926], [-3.256, 5.576, 4.997], [-6.51, -3.727, 5.473], [-1.585, 4.698, 5.608], [-4.833, -0.9, 5.541], [-6.48, 1.85, 5.57], [-1.632, -0.964, 5.363], [-3.228, 1.922, 5.515], [-4.875, 4.611, 5.578], [-4.836, 2.107, 8.349], [-3.388, 5.462, 8.256], [-4.883, -2.358, 7.448], [-3.482, -0.294, 7.647], [-6.611, 1.901, 7.537], [-1.708, 4.719, 7.625], [-6.447, -3.553, 7.513], [-5.028, 4.601, 7.666], [-3.15, 1.735, 7.49], [-1.632, -0.94, 8.165], [-4.96, 0.137, 8.982], [-8.09, 3.002, 8.111], [-1.671, 2.813, 8.194], [-6.823, 0.152, 8.506], [-5.923, 4.31, 9.39], [-1.545, -0.9, 10.16], [-3.322, 2.242, 11.034], [-4.253, -0.519, 10.558], [-1.722, 3.053, 10.165], [-7.663, 3.388, 10.147], [-7.394, 0.743, 10.429], [-5.086, 2.73, 10.281], [-4.815, -2.54, 10.463], [-3.635, 5.305, 10.334], [-6.635, -3.359, 10.984], [-6.651, 2.138, 11.336], [-1.848, 4.741, 11.165], [-3.284, -2.741, 11.672], [-2.47, 0.185, 12.069], [-5.438, 1.501, 12.814], [-5.759, 4.268, 12.751], [-0.447, 2.395, 12.928], [-7.809, 2.454, 12.884], [-1.001, 5.061, 12.937], [-4.478, -1.36, 12.95], [-3.073, 3.39, 12.87], [-3.697, 6.154, 13.06], [-3.693, 1.778, 13.738], [-1.981, 6.455, 13.849], [-5.275, -2.895, 13.832], [-0.958, 0.828, 14.033], [-5.789, -0.13, 14.023], [-4.191, 4.486, 14.112], [-1.505, 3.608, 14.303], [-6.308, 2.694, 14.352], [-3.119, -1.113, 14.524], [-2.307, 1.248, 15.995], [-4.705, 0.786, 16.023], [-7.146, 0.334, 16.059], [-6.327, -3.891, 16.054], [-2.286, 7.772, 16.075], [-3.909, 3.084, 16.049], [-5.548, -1.578, 16.068], [-5.552, 5.005, 16.079], [-3.061, 5.459, 16.1], [-6.325, 2.648, 17.469], [-1.474, 3.575, 17.464], [-3.096, -1.098, 17.505], [-0.932, 0.77, 17.936], [-4.171, 4.511, 17.947], [-5.794, -0.163, 17.941], [-2.002, 6.38, 18.438], [-3.626, 1.704, 18.399], [-5.253, -2.971, 18.429], [-5.27, 3.554, 19.869], [-6.893, -1.122, 19.878], [-2.033, -0.183, 19.875], [-7.647, 3.098, 19.878], [-2.79, 4.031, 19.874], [-4.413, -0.64, 19.881], [-6.061, 1.264, 19.873], [-1.206, 2.196, 19.868], [-4.444, 5.939, 19.886], [-2.008, 6.377, 21.343], [-3.625, 1.703, 21.33], [-5.246, -2.97, 21.34], [-0.93, 0.768, 21.795], [-4.168, 4.508, 21.796], [-5.788, -0.168, 21.797], [-6.325, 2.638, 22.244], [-1.468, 3.572, 22.252], [-3.087, -1.101, 22.261], [-3.071, 5.46, 23.725], [-4.686, 0.783, 23.71], [-6.308, -3.885, 23.712], [-7.165, 0.31, 23.718], [-2.304, 1.244, 23.717], [-5.545, 4.99, 23.713], [-2.275, 7.75, 23.715], [-3.89, 3.076, 23.705], [-5.512, -1.594, 23.722], [-6.326, 2.635, 25.139], [-1.462, 3.579, 25.171], [-3.086, -1.101, 25.196], [-0.928, 0.769, 25.642], [-4.166, 4.506, 25.638], [-5.798, -0.168, 25.66], [-2.006, 6.378, 26.108], [-3.63, 1.695, 26.084], [-5.251, -2.962, 26.096]]}, "structure_relaxed_in_r2scan": {"lattice_angstrom": [[-1.619, 8.415, 0.0], [-6.478, -5.61, 0.0], [-1.058, 0.234, 42.544]], "species": ["Cr", "Cr", "Cr", "Cr", "Cr", "Cr", "Cr", "Cr", "Cr", "Ti", "Ti", "Ti", "Cr", "Cr", "Cr", "Zn", "Ti", "Ti", "O", "O", "O", "O", "O", "Zn", "O", "O", "Ti", "Zn", "Ti", "Zn", "Zn", "Zn", "Zn", "O", "O", "O", "O", "O", "O", "O", "Zn", "Zn", "Zn", "Zn", "Zn", "Zn", "Zn", "O", "O", "O", "O", "O", "O", "O", "Zn", "Zn", "Zn", "Zn", "Zn", "Zn", "Zn", "O", "O", "O", "O", "O", "O", "O", "Zn", "Zn", "Zn", "Zn", "Zn", "Zn", "Zn", "O", "O", "O", "O", "O", "O", "O", "Zn", "Zn", "Zn", "Zn", "Zn", "Zn", "Zn", "O", "O", "O", "O", "O", "O", "O", "Zn", "Zn", "Zn", "Zn", "Zn", "Zn", "Zn", "O", "O", "O", "O", "O", "O", "O", "Zn", "Zn", "Zn", "Zn", "Zn", "Zn", "Zn", "Zn", "Zn", "Zn", "Zn", "O", "O", "O", "O", "O", "O", "O", "Zn", "Zn", "Zn", "Zn", "Zn", "Zn", "Zn", "O", "O", "O", "O", "O", "O", "Zn", "Ti", "Zn", "Ti", "Zn", "O", "O", "O", "O", "O", "O", "O", "O", "Ti", "Ti", "Ti", "Cr", "Cr", "Cr", "Ti", "Ti", "Ti", "Cr", "Cr", "Cr", "Cr", "Cr", "Cr", "Cr", "Cr", "Cr", "Ti", "Ti", "Ti", "Cr", "Cr", "Cr", "Ti", "Ti", "Ti", "Cr", "Cr", "Cr", "Cr", "Cr", "Cr", "Cr", "Cr", "Cr", "Ti", "Ti", "Ti", "Cr", "Cr", "Cr", "Ti", "Ti", "Ti", "Cr", "Cr", "Cr", "Cr", "Cr", "Cr", "Cr", "Cr", "Cr", "Ti", "Ti", "Ti", "Cr", "Cr", "Cr", "Ti", "Ti", "Ti"], "cartesian_positions_angstrom": [[-4.157, 3.277, -15.147], [-6.561, 2.923, -15.139], [-5.019, 1.054, -15.096], [-6.616, -3.632, -15.089], [-1.712, 3.77, -15.113], [-0.961, -0.386, -15.06], [-3.368, -0.862, -15.034], [-3.342, 5.681, -15.026], [-5.832, -1.311, -15.011], [-2.536, 1.51, -13.662], [-4.246, -3.218, -13.63], [-7.384, 0.618, -13.579], [-6.361, -5.055, -13.152], [-4.542, -0.381, -13.124], [-3.089, 4.453, -13.173], [-2.009, -1.19, -12.893], [-5.148, 2.394, -12.75], [-6.848, -2.196, -12.709], [-4.709, 4.265, -12.364], [-6.895, 1.964, -12.228], [-1.554, 4.914, -12.162], [-5.632, -3.614, -12.081], [-3.716, 1.301, -12.088], [-3.733, -1.954, -11.169], [-1.386, 2.716, -10.66], [-0.219, 0.151, -10.304], [-6.255, -3.77, -10.178], [-3.518, 2.291, -10.2], [-1.668, 4.548, -10.159], [-6.894, 1.456, -10.093], [-5.49, -0.672, -10.12], [-3.114, 6.984, -10.1], [-4.615, 4.509, -9.88], [-6.398, -3.656, -8.241], [-3.222, 1.808, -8.252], [-1.63, 4.594, -8.25], [-4.925, -0.884, -8.168], [-6.517, 1.901, -8.09], [-1.627, -0.962, -8.123], [-4.822, 4.642, -7.867], [-3.261, -0.034, -7.577], [-4.851, 2.724, -7.499], [-0.031, 0.03, -7.533], [-4.788, -2.723, -7.504], [-1.646, 2.71, -7.53], [-6.504, 0.046, -7.483], [-3.213, 5.623, -7.439], [-4.863, -2.787, -5.528], [-6.501, -0.006, -5.533], [-3.242, -0.009, -5.578], [-4.851, 2.768, -5.512], [-0.015, 0.027, -5.556], [-1.619, 2.788, -5.586], [-3.209, 5.608, -5.489], [-6.467, -3.728, -4.898], [-1.613, 4.642, -4.886], [-4.857, -0.919, -4.902], [-6.499, 1.878, -4.908], [-1.625, -0.921, -4.905], [-3.235, 1.844, -4.9], [-4.86, 4.657, -4.926], [-6.478, -3.74, -2.929], [-1.619, 4.675, -2.929], [-4.858, -0.935, -2.929], [-6.478, 1.87, -2.929], [-1.619, -0.935, -2.929], [-3.239, 1.87, -2.929], [-4.858, 4.675, -2.929], [-4.858, -2.805, -2.296], [-6.478, 0.0, -2.296], [-3.239, 0.0, -2.296], [-4.858, 2.805, -2.296], [0.0, 0.0, -2.296], [-1.619, 2.805, -2.296], [-3.239, 5.61, -2.296], [-4.858, -2.805, -0.316], [-6.478, 0.0, -0.316], [-3.239, 0.0, -0.316], [-4.858, 2.805, -0.316], [0.0, 0.0, -0.316], [-1.619, 2.805, -0.316], [-3.239, 5.61, -0.316], [-6.478, -3.74, 0.316], [-1.619, 4.675, 0.316], [-4.858, -0.935, 0.316], [-6.478, 1.87, 0.316], [-1.619, -0.935, 0.316], [-3.239, 1.87, 0.316], [-4.858, 4.675, 0.316], [-6.478, -3.74, 2.296], [-1.619, 4.675, 2.296], [-4.858, -0.935, 2.296], [-6.478, 1.87, 2.296], [-1.619, -0.935, 2.296], [-3.239, 1.87, 2.296], [-4.858, 4.675, 2.296], [-4.858, -2.805, 2.929], [-6.478, 0.0, 2.929], [-3.239, 0.0, 2.929], [-4.858, 2.805, 2.929], [0.0, 0.0, 2.929], [-1.619, 2.805, 2.929], [-3.239, 5.61, 2.929], [-4.868, -2.837, 4.904], [-6.456, -0.005, 4.932], [-3.214, 0.042, 4.902], [-4.893, 2.794, 4.936], [-0.031, 0.001, 4.949], [-1.632, 2.864, 4.919], [-3.275, 5.585, 4.995], [-6.527, -3.724, 5.502], [-1.593, 4.71, 5.598], [-4.832, -0.921, 5.557], [-6.501, 1.858, 5.581], [-1.632, -0.955, 5.405], [-3.239, 1.933, 5.512], [-4.903, 4.622, 5.594], [-4.882, 2.059, 8.324], [-3.394, 5.493, 8.206], [-4.918, -2.332, 7.532], [-3.46, -0.275, 7.644], [-6.662, 1.918, 7.538], [-1.73, 4.718, 7.604], [-6.477, -3.522, 7.517], [-5.06, 4.654, 7.67], [-3.169, 1.739, 7.487], [-1.618, -0.924, 8.137], [-5.021, 0.061, 8.897], [-8.077, 3.062, 8.216], [-1.7, 2.825, 8.211], [-6.908, 0.184, 8.539], [-5.707, 4.366, 9.514], [-1.489, -1.064, 10.198], [-3.296, 2.202, 11.031], [-4.17, -0.272, 10.53], [-1.714, 3.085, 10.162], [-7.535, 3.492, 10.167], [-7.537, 0.815, 10.41], [-5.059, 2.649, 10.235], [-4.778, -2.404, 10.397], [-3.736, 5.288, 10.328], [-6.564, -3.24, 10.936], [-6.643, 2.172, 11.318], [-1.954, 4.736, 11.206], [-3.39, -2.62, 11.741], [-2.364, 0.193, 12.035], [-5.454, 1.485, 12.816], [-5.742, 4.268, 12.687], [-0.419, 2.377, 12.874], [-7.773, 2.435, 12.889], [-0.966, 5.038, 12.901], [-4.482, -1.381, 12.92], [-3.043, 3.388, 12.826], [-3.66, 6.065, 13.065], [-3.712, 1.741, 13.691], [-1.955, 6.433, 13.828], [-5.276, -2.952, 13.832], [-0.903, 0.809, 14.019], [-5.76, -0.198, 13.976], [-4.189, 4.39, 14.072], [-1.476, 3.563, 14.254], [-6.307, 2.674, 14.36], [-3.067, -1.132, 14.482], [-2.293, 1.237, 15.937], [-4.661, 0.772, 15.987], [-7.112, 0.315, 16.005], [-6.302, -3.91, 16.019], [-2.27, 7.737, 16.042], [-3.878, 3.094, 15.998], [-5.514, -1.582, 16.029], [-5.542, 4.998, 16.043], [-3.025, 5.429, 16.066], [-6.309, 2.627, 17.423], [-1.454, 3.561, 17.409], [-3.07, -1.104, 17.432], [-0.919, 0.762, 17.884], [-4.152, 4.511, 17.905], [-5.768, -0.161, 17.899], [-1.984, 6.374, 18.388], [-3.611, 1.705, 18.354], [-5.242, -2.969, 18.38], [-5.245, 3.558, 19.816], [-6.869, -1.119, 19.824], [-2.012, -0.18, 19.818], [-7.634, 3.102, 19.822], [-2.774, 4.028, 19.821], [-4.397, -0.638, 19.825], [-6.044, 1.26, 19.817], [-1.19, 2.194, 19.811], [-4.43, 5.936, 19.827], [-1.99, 6.374, 21.27], [-3.607, 1.7, 21.264], [-5.23, -2.972, 21.274], [-0.906, 0.763, 21.727], [-4.146, 4.503, 21.73], [-5.768, -0.168, 21.737], [-6.306, 2.635, 22.183], [-1.445, 3.57, 22.191], [-3.068, -1.107, 22.198], [-3.049, 5.454, 23.649], [-4.667, 0.776, 23.645], [-6.284, -3.886, 23.637], [-7.148, 0.308, 23.641], [-2.272, 1.242, 23.64], [-5.512, 4.985, 23.642], [-2.253, 7.749, 23.643], [-3.866, 3.071, 23.63], [-5.488, -1.59, 23.659], [-6.302, 2.631, 25.065], [-1.44, 3.574, 25.099], [-3.064, -1.099, 25.127], [-0.902, 0.769, 25.55], [-4.144, 4.505, 25.558], [-5.78, -0.17, 25.585], [-1.991, 6.382, 26.033], [-3.608, 1.694, 26.003], [-5.222, -2.966, 26.022]]}}], "notes_on_the_results": {"notes": ["in cell 1 one or more of the contact's atoms have at least four O neighbours, as in their oxide, which the mixed layer's thickness can miss; the barrier is that of this reacted interface", "in cell 1 the two interfaces together hold much more O than the semiconductor's formula gives, as the search could add and remove atoms; a real contact with less O to draw on could have another barrier", "at electron barriers under 0.37 eV the Fermi level is inside r²SCAN's own conduction band, whose electrons may hold the barrier up", "in its cell the two crystals have mixed, so the interface isn't abrupt: the barrier there is that of the mixed layer found, and not of the contact's own crystal and face, and the interface energy includes the heat of that reaction, as far as this thin cell and short search let it go", "the search could add or remove atoms at the chemical potentials given, as if from a reservoir, and the interface energy includes what that gained; had the two crystals been their only source, with pure elements left over, the same cells would give −0.81 J/m², or less if those elements reacted in turn"]}, "run_times": ["structure search with the learned potential PET-MAD (217 atoms): 1,072 s on 16 vCPUs (AMD EPYC).", "r²SCAN relaxation in our DFT code (217 atoms): 589 s on 16 vCPUs (AMD EPYC).", "r²SCAN single point in our DFT code (217 atoms): 778 s on 60 vCPUs (Intel Xeon)."]}